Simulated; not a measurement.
{"formula": "Mg4NF5", "space_group": "C2/m", "property": "band gap under pressure", "method": {"name": "r²SCAN, from cells of slightly less and more volume with the shape and atoms relaxed, at 0 K", "program": "dft", "known_error": "In our tests of r²SCAN on nine mostly stiff crystals without moments, the gap's dE/d ln V was on average 1.0 eV from the measured one and its dE/dP 7 meV per GPa, though a soft crystal's error per GPa can be many times that."}, "notes": ["The remaining notes are on the crystal's structure and ground state.", "The gap of a halide in r²SCAN is typically 25 to 35% too narrow, by our tests."], "structure": {"cell": {"a": 12.768, "b": 3.092, "c": 5.915, "beta": 106.16}, "sites": [["Mg", "4i", 0.1694, 0, 0.1277], ["Mg", "4i", 0.4976, 0, 0.2349], ["N", "2a", 0, 0, 0], ["F", "2c", 0, 0, 0.5], ["F", "4i", 0.3259, 0, 0.1243], ["F", "4i", 0.3325, 0, 0.668]], "relaxed_in": "r²SCAN", "starting_structure": "a calculated one from the Alexandria database"}, "values": {"gap_slope_with_pressure_meV_per_GPa": 42.5, "gap_slope_with_log_volume_eV": -2.74, "least_direct_gap_slope_with_log_volume_eV": -2.74, "hydrostatic_bulk_modulus_GPa": 64.4}, "ground_state": {"method": "r²SCAN", "program": "dft", "energy_above_hull_meV_per_atom": 93, "band_gap_eV": 2.71, "magnetic_order": "none"}, "notes_on_the_results": {"notes": ["With 2% less and more volume (steps of 0.02 in ln V), and the shape and atoms relaxed, the pressure changes by +1.35 and −1.22 GPa, which is a bulk modulus of 64.4 GPa. Each 1% of volume changes a by 0.24%, b by 0.19% and c by 0.41%, and the angles too.", "The r²SCAN gap changes by +56 meV when squeezed and by −54 meV when stretched, so dE/d ln V is −2.74 eV and dE/dP is 42.5 meV per GPa.", "The gap stays direct, so the least direct gap has nearly the same slope."]}, "run_times": {"this_property": ["r²SCAN relaxation in a fixed cell, 9 runs (10 atoms, 405 k-points): from 7 s (3 steps) to 12 s (4 steps) on 16 vCPUs (AMD EPYC), summing to 90 s.", "r²SCAN single point with band energies, 3 runs (10 atoms, 96 k-points, bands at 64 k-points): 8 to 9 s each on 4 vCPUs (AMD EPYC), summing to 26 s.", "Together these used 26 vCPU-minutes."]}}